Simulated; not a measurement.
{"formula": "Bi3InSn2Se8", "space_group": "C2/m", "property": "point defect", "of": {"defect": "Pb on Bi's site", "site": ["Bi", "4i", 0.3495, 0, 0.1396]}, "method": {"name": "r²SCAN+rVV10 supercell at one k-point, searched from several starting structures in PBEsol, corrected for its size, and set against HSE06's band edges", "program": "VASP 6.6.1, with our DFT code for the band edges and the permittivity, and pydefect 0.10.1 for the correction", "known_error": "Twenty-four acceptors' levels were 0.26 eV from measured ones on average, and mostly too deep; formation energies were 0.5 eV off for Schottky and Frenkel pairs, nearly all in halides, and a like calculation of neutral oxygen vacancies was 0.8 eV off."}, "notes": ["Spin–orbit coupling is left out, and could move a level in the 6p shell of Pb by half an eV or more, though hardly one in its 6s shell.", "Only the nearest neighbours are listed, so longer bonds may be left out.", "The remaining notes are on the crystal's structure and ground state.", "Without spin–orbit coupling, the gap in r²SCAN+rVV10 of a compound of Pb, Bi or Po can be far wider than the real one, as it is in PbTe and Bi₂Te₃.", "With spin–orbit coupling a gap in r²SCAN+rVV10 is usually too narrow, so it needn't be nearer the real one than the gap without."], "caution": "Some of these results are doubtful; see the notes after them.", "structure": {"cell": {"a": 13.636, "b": 4.123, "c": 15.429, "beta": 114.09}, "sites": [["Bi", "2a", 0, 0, 0], ["Bi", "4i", 0.3495, 0, 0.1396], ["In", "2d", 0, 0.5, 0.5], ["Sn", "4i", 0.2819, 0, 0.6428], ["Se", "4i", 0.0028, 0, 0.1918], ["Se", "4i", 0.1184, 0, 0.4648], ["Se", "4i", 0.3354, 0, 0.9365], ["Se", "4i", 0.3397, 0, 0.3209]], "relaxed_in": "r²SCAN+rVV10", "starting_structure": "a calculated one from the Open Quantum Materials Database"}, "values": {"host_band_gap_eV": 0.65, "stable_charges": [0, -1], "transition_levels": [{"charges": "0/-1", "above_valence_band_eV": 0.0, "below_conduction_band_eV": 0.65, "kind": "shallow acceptor"}], "formation_energy_with_fermi_level_at_valence_band_top_eV": {"0": 0.63, "-1": 0.63}, "formation_energy_with_fermi_level_in_mid_gap_eV": 0.31, "growth_for_these_energies": {"favours_the_defect": "most", "chemical_potentials_from_elements_at_0_K_eV": {"Pb": -1.01, "Bi": -0.54}, "in_equilibrium_with": ["the phases into which the crystal would decompose, in its place", "solid Bi₂Se₃ from the Materials Project", "solid SnSe from the Materials Project", "solid In₂Se₃ (structure by analogy)", "solid SnSe₂ from the Materials Project", "solid PbIn₂Se₄ (structure by analogy)"]}}, "ground_state": {"method": "r²SCAN+rVV10", "program": "our DFT code", "energy_above_hull_meV_per_atom": 8, "magnetic_order": "none"}, "notes_on_the_results": {"notes": ["Charges from +1 to −1 were calculated, in a supercell of 70 atoms whose images lie 12.4 Å apart. There, at one mean-value k-point, away from Γ, VASP relaxed nine defect structures with PBEsol, and then, with r²SCAN+rVV10, the best at each charge that the defect held. A relaxation stops, often at its first step in the second functional, once it is predicted to gain under 4 meV more in the first or 8 meV in the second, and that gain is counted. One that runs out of steps may have up to 50 meV left. The size correction (after Kumagai and Oba) uses a static permittivity of 26 to 69 by axis. Of two sites it is on the one that is lowest at a charge of −1, by 0.01 eV in PBEsol. Its other charges were started only there, and on another site its levels may differ.", "Aligned by the mean electrostatic potential, HSE06's valence-band top lies 0.14 eV below r²SCAN+rVV10's, and its conduction-band bottom 0.05 eV above r²SCAN+rVV10's, whose gap is 0.46 eV with the supercell's settings. Spin–orbit coupling is left out, and may narrow that gap by up to about 1 eV. Unless it is said below, a deep level stays put while those edges move, so its depth changes by that edge's shift.", "The level (0/−1) is shallow: no deeper state of its hole was found by a search that began in PBEsol, and a hydrogen-like model with a calculated band mass of 0.56 free-electron masses binds it by under 0.01 eV.", "At a charge of −1, it has 6 Se at 2.91 to 3.16 Å, where Bi had 6 Se at 2.81 to 3.09 Å.", "These energies put the crystal 8 meV per atom above its competing phases of other formulas, which is within the functional's error, so it is taken as level with them, which narrows the chemical potentials' range or fixes them.", "With the Fermi level less than 0.02 eV below the conduction-band bottom its energy is below zero, so it would form until it had pushed the Fermi level back.", "The remaining notes are on the crystal's structure and ground state.", "Spin–orbit coupling takes the ground state's density of states at the Fermi level from 0.00 to 0.03 per eV per atom."]}, "run_times": {"this_property": ["Our DFT code, r²SCAN single point (14 atoms, 36 k-points): 12 s on 4 vCPUs (AMD EPYC).", "Our DFT code, r²SCAN single point (14 atoms, 135 k-points): 10 s on 16 vCPUs (Intel Xeon).", "Our DFT code, r²SCAN single point with band energies, 3 runs (14 atoms, 80 k-points): from 26 s (bands at 10 k-points) to 75 s (bands at 98 k-points) on 4 vCPUs (Intel Xeon), summing to 2.2 min.", "Our DFT code, r²SCAN single point with band energies, 3 runs (14 atoms): from 7 s (64 k-points, bands at 4 k-points) to 15 s (80 k-points, bands at 10 k-points) on 16 vCPUs, summing to 32 s.", "Our DFT code, HSE06 single point with band energies (14 atoms, 40 k-points, bands at 4 k-points): 3.2 min on 32 vCPUs (AMD EPYC).", "Our DFT code, r²SCAN DFPT Γ-point phonons, permittivity and Born charges with their ground state (14 atoms, 135 k-points, 270-point k-mesh for the density and further k-points of its own for the field's response): 5.9 min on 16 vCPUs (AMD EPYC).", "pydefect, finite-size charge corrections, 8 runs: 2 to 3 s each on 4 vCPUs (AMD EPYC), summing to 17 s.", "Its runs, timed or not, include those on the perfect crystal, and any on an element, but not those behind its hull of competing phases."]}}